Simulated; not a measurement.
{"series": "Binding of L, with a charge of −1, to give Fe(III) with 1 × L, at a net charge of +2", "what_changes": "the ligand L", "about": "These values are gathered from the members' own records, and the series may have further members that aren't given here. A pair of members is compared in the methods that have both. The methods disagree on it if two put it in opposite orders, each by more than any stated margin, and it's otherwise too close to tell if one is within that margin. Signs are counted likewise. A percentage is null where the mean size is within the margin. Agreement between methods doesn't show that they're right.", "quantities": [{"quantity": "log₁₀ K of binding, with 12 outer waters", "methods_and_checks": ["Single points in def2-TZVPD and SMD water, with any CCSD(T) in a local approximation (DLPNO) and near its basis limit, on B3LYP-D4's structures and vibrations of the lowest forms that a learned potential proposed, at 25 °C. Any CCSD(T) has ωB97M-V's outer waters. All methods share their arrangements, which scatter by about 6 kJ/mol a solute, so small differences between members may be chance. Against 553 binding constants that were measured, or follow from measured constants, ωB97M-V's values with 12 outer waters were 2.5 powers of ten off on average (50% of their mean size), with a mean error of +1.8. The other methods' average misses were: PBE0-D3(BJ) 3.3, r²SCAN-D4 2.9, CCSD(T) 2.5 (on 131). Between like-charged cases that differ only in the ion or the ligand, the 2741 changes were off by 67% of their measured mean size, and 92% of the 1754 of a power of ten or more had the right sign. Within one oxidation state, the 2708 changes were off by 67% of their measured mean size, and 92% of the 1736 of a power of ten or more had the right sign. The check of ωB97M-V, whose marks were 2 powers of ten, 50% and 85%, was missed."], "members": [{"member": "1,2,3-triazole, as C₂H₂N₃⁻", "note": "[Fe(H₂O)₆]³⁺ + C₂H₂N₃⁻ ⇌ [Fe(C₂H₃N₃)(OH)(H₂O)₄]²⁺ + H₂O.", "ωB97M-V": 6.7, "PBE0-D3(BJ)": 6.3, "r²SCAN-D4": 6.9}, {"member": "1,2,4-triazole, as C₂H₂N₃⁻", "note": "[Fe(H₂O)₆]³⁺ + C₂H₂N₃⁻ ⇌ [Fe(C₂H₃N₃)(OH)(H₂O)₄]²⁺ + H₂O.", "ωB97M-V": 8.3, "PBE0-D3(BJ)": 8.1, "r²SCAN-D4": 8.2}, {"member": "3-amino-1,2,4-triazole, as C₂H₃N₄⁻", "note": "[Fe(H₂O)₆]³⁺ + C₂H₃N₄⁻ ⇌ [Fe(C₂H₄N₄)(OH)(H₂O)₄]²⁺ + H₂O.", "ωB97M-V": 12.6, "PBE0-D3(BJ)": 12.8, "r²SCAN-D4": 13.3}, {"member": "5-aminotetrazolate, as CH₂N₅⁻", "note": "[Fe(H₂O)₆]³⁺ + CH₂N₅⁻ ⇌ [Fe(CH₃N₅)(OH)(H₂O)₄]²⁺ + H₂O.", "ωB97M-V": 6.4, "PBE0-D3(BJ)": 6.5, "r²SCAN-D4": 6.8}, {"member": "8-hydroxyquinolinate, as C₉H₆NO⁻", "note": "[Fe(H₂O)₆]³⁺ + C₉H₆NO⁻ ⇌ [Fe(C₉H₆NO)(H₂O)₄]²⁺ + 2 H₂O. Its record lists a doubt.", "ωB97M-V": 12.8, "PBE0-D3(BJ)": 14.1, "r²SCAN-D4": 13.5}, {"member": "L-alaninate, as C₃H₆NO₂⁻", "note": "[Fe(H₂O)₆]³⁺ + C₃H₆NO₂⁻ ⇌ [Fe(C₃H₇NO₂)(OH)(H₂O)₄]²⁺ + H₂O.", "ωB97M-V": 8.8, "PBE0-D3(BJ)": 9.6, "r²SCAN-D4": 10.0}, {"member": "L-histidinate, as C₆H₈N₃O₂⁻", "note": "[Fe(H₂O)₆]³⁺ + C₆H₈N₃O₂⁻ ⇌ [Fe(C₆H₉N₃O₂)(OH)(H₂O)₃]²⁺ + 2 H₂O.", "ωB97M-V": 13.0, "PBE0-D3(BJ)": 13.0, "r²SCAN-D4": 13.4}, {"member": "L-lactate, as C₃H₅O₃⁻", "note": "[Fe(H₂O)₆]³⁺ + C₃H₅O₃⁻ ⇌ [Fe(C₃H₅O₃)(H₂O)₄]²⁺ + 2 H₂O.", "ωB97M-V": 2.4, "PBE0-D3(BJ)": 3.7, "r²SCAN-D4": 4.4}, {"member": "L-methioninate, as C₅H₁₀NO₂S⁻", "note": "[Fe(H₂O)₆]³⁺ + C₅H₁₀NO₂S⁻ ⇌ [Fe(C₅H₁₁NO₂S)(OH)(H₂O)₄]²⁺ + H₂O.", "ωB97M-V": 9.1, "PBE0-D3(BJ)": 10.3, "r²SCAN-D4": 9.9}, {"member": "L-prolinate, as C₅H₈NO₂⁻", "note": "[Fe(H₂O)₆]³⁺ + C₅H₈NO₂⁻ ⇌ [Fe(C₅H₉NO₂)(OH)(H₂O)₄]²⁺ + H₂O.", "ωB97M-V": 8.9, "PBE0-D3(BJ)": 8.7, "r²SCAN-D4": 9.2}, {"member": "L-serinate, as C₃H₆NO₃⁻", "note": "[Fe(H₂O)₆]³⁺ + C₃H₆NO₃⁻ ⇌ [Fe(C₃H₆NO₃)(H₂O)₄]²⁺ + 2 H₂O.", "ωB97M-V": 11.7, "PBE0-D3(BJ)": 12.8, "r²SCAN-D4": 13.8}, {"member": "acetate, as C₂H₃O₂⁻", "note": "[Fe(H₂O)₆]³⁺ + C₂H₃O₂⁻ ⇌ [Fe(C₂H₃O₂)(H₂O)₅]²⁺ + H₂O.", "ωB97M-V": 3.1, "PBE0-D3(BJ)": 4.0, "r²SCAN-D4": 3.7}, {"member": "acetohydroxamate, as C₂H₄NO₂⁻", "note": "[Fe(H₂O)₆]³⁺ + C₂H₄NO₂⁻ ⇌ [Fe(C₂H₄NO₂)(H₂O)₄]²⁺ + 2 H₂O.", "ωB97M-V": 11.7, "PBE0-D3(BJ)": 13.0, "r²SCAN-D4": 13.3}, {"member": "acetylacetonate, as C₅H₇O₂⁻", "note": "[Fe(H₂O)₆]³⁺ + C₅H₇O₂⁻ ⇌ [Fe(C₅H₇O₂)(H₂O)₄]²⁺ + 2 H₂O.", "ωB97M-V": 13.9, "PBE0-D3(BJ)": 15.2, "r²SCAN-D4": 15.2}, {"member": "benzimidazole, as C₇H₅N₂⁻", "note": "[Fe(H₂O)₆]³⁺ + C₇H₅N₂⁻ ⇌ [Fe(C₇H₆N₂)(OH)(H₂O)₄]²⁺ + H₂O.", "ωB97M-V": 14.2, "PBE0-D3(BJ)": 13.8, "r²SCAN-D4": 13.9}, {"member": "benzoate, as C₇H₅O₂⁻", "note": "[Fe(H₂O)₆]³⁺ + C₇H₅O₂⁻ ⇌ [Fe(C₇H₅O₂)(H₂O)₅]²⁺ + H₂O.", "ωB97M-V": 6.8, "PBE0-D3(BJ)": 7.3, "r²SCAN-D4": 7.4}, {"member": "benzotriazole, as C₆H₄N₃⁻", "note": "[Fe(H₂O)₆]³⁺ + C₆H₄N₃⁻ ⇌ [Fe(C₆H₅N₃)(OH)(H₂O)₄]²⁺ + H₂O. Its record lists a doubt.", "ωB97M-V": 6.9, "PBE0-D3(BJ)": 6.3, "r²SCAN-D4": 6.1}, {"member": "bicinate, as C₆H₁₂NO₄⁻", "note": "[Fe(H₂O)₆]³⁺ + C₆H₁₂NO₄⁻ ⇌ [Fe(C₆H₁₂NO₄)(H₂O)₂]²⁺ + 4 H₂O.", "ωB97M-V": 11.8, "PBE0-D3(BJ)": 14.8, "r²SCAN-D4": 13.5}, {"member": "bromide, as Br⁻", "note": "[Fe(H₂O)₆]³⁺ + Br⁻ ⇌ [FeBr(H₂O)₅]²⁺ + H₂O.", "ωB97M-V": 0.0, "PBE0-D3(BJ)": 0.7, "r²SCAN-D4": 1.1}, {"member": "chloride, as Cl⁻", "note": "[Fe(H₂O)₆]³⁺ + Cl⁻ ⇌ [FeCl(H₂O)₅]²⁺ + H₂O.", "ωB97M-V": 0.5, "PBE0-D3(BJ)": 1.1, "r²SCAN-D4": 0.8}, {"member": "cyanide, as CN⁻", "note": "[Fe(H₂O)₆]³⁺ + CN⁻ ⇌ [Fe(CN)(H₂O)₅]²⁺ + H₂O. Its record lists a doubt.", "ωB97M-V": 6.9, "PBE0-D3(BJ)": 7.0, "r²SCAN-D4": 6.9}, {"member": "fluoride, as F⁻", "note": "[Fe(H₂O)₆]³⁺ + F⁻ ⇌ [FeF(H₂O)₅]²⁺ + H₂O.", "ωB97M-V": 3.0, "PBE0-D3(BJ)": 3.1, "r²SCAN-D4": 3.2}, {"member": "formate, as CHO₂⁻", "note": "[Fe(H₂O)₆]³⁺ + CHO₂⁻ ⇌ [Fe(CHO₂)(H₂O)₅]²⁺ + H₂O.", "ωB97M-V": 5.2, "PBE0-D3(BJ)": 5.3, "r²SCAN-D4": 5.4}, {"member": "glycinate, as C₂H₄NO₂⁻", "note": "[Fe(H₂O)₆]³⁺ + C₂H₄NO₂⁻ ⇌ [Fe(C₂H₅NO₂)(OH)(H₂O)₄]²⁺ + H₂O.", "ωB97M-V": 9.8, "PBE0-D3(BJ)": 10.0, "r²SCAN-D4": 10.1}, {"member": "glycolate, as C₂H₃O₃⁻", "note": "[Fe(H₂O)₆]³⁺ + C₂H₃O₃⁻ ⇌ [Fe(C₂H₃O₃)(H₂O)₄]²⁺ + 2 H₂O.", "ωB97M-V": 4.9, "PBE0-D3(BJ)": 6.0, "r²SCAN-D4": 6.8}, {"member": "hexafluoroacetylacetonate, as C₅HF₆O₂⁻", "note": "[Fe(H₂O)₆]³⁺ + C₅HF₆O₂⁻ ⇌ [Fe(C₅HF₆O₂)(H₂O)₄]²⁺ + 2 H₂O.", "ωB97M-V": 4.6, "PBE0-D3(BJ)": 6.0, "r²SCAN-D4": 5.9}, {"member": "hypophosphite, as H₂PO₂⁻", "note": "[Fe(H₂O)₆]³⁺ + H₂PO₂⁻ ⇌ [Fe(H₂PO₂)(H₂O)₅]²⁺ + H₂O.", "ωB97M-V": 3.5, "PBE0-D3(BJ)": 3.7, "r²SCAN-D4": 3.6}, {"member": "imidazole, as C₃H₃N₂⁻", "note": "[Fe(H₂O)₆]³⁺ + C₃H₃N₂⁻ ⇌ [Fe(C₃H₄N₂)(OH)(H₂O)₄]²⁺ + H₂O. Its record lists a doubt.", "ωB97M-V": 17.7, "PBE0-D3(BJ)": 16.9, "r²SCAN-D4": 17.3}, {"member": "iodide, as I⁻", "note": "[Fe(H₂O)₆]³⁺ + I⁻ ⇌ [FeI(H₂O)₅]²⁺ + H₂O.", "ωB97M-V": -3.3, "PBE0-D3(BJ)": -1.6, "r²SCAN-D4": -0.7}, {"member": "maltolate, as C₆H₅O₃⁻", "note": "[Fe(H₂O)₆]³⁺ + C₆H₅O₃⁻ ⇌ [Fe(C₆H₅O₃)(H₂O)₄]²⁺ + 2 H₂O.", "ωB97M-V": 14.3, "PBE0-D3(BJ)": 15.0, "r²SCAN-D4": 14.6}, {"member": "methanesulfonate, as CH₃O₃S⁻", "note": "[Fe(H₂O)₆]³⁺ + CH₃O₃S⁻ ⇌ [Fe(CH₃O₃S)(H₂O)₅]²⁺ + H₂O.", "ωB97M-V": 2.8, "PBE0-D3(BJ)": 2.8, "r²SCAN-D4": 2.4}, {"member": "methanethiolate, as CH₃S⁻", "note": "[Fe(H₂O)₆]³⁺ + CH₃S⁻ ⇌ [Fe(CH₃S)(H₂O)₅]²⁺ + H₂O. Its record lists a doubt.", "ωB97M-V": 9.8, "PBE0-D3(BJ)": 11.0, "r²SCAN-D4": 11.8}, {"member": "nitrate, as NO₃⁻", "note": "[Fe(H₂O)₆]³⁺ + NO₃⁻ ⇌ [Fe(NO₃)(H₂O)₅]²⁺ + H₂O.", "ωB97M-V": -0.3, "PBE0-D3(BJ)": -0.8, "r²SCAN-D4": 1.2}, {"member": "nitrite, as NO₂⁻", "note": "[Fe(H₂O)₆]³⁺ + NO₂⁻ ⇌ [Fe(NO₂)(H₂O)₅]²⁺ + H₂O.", "ωB97M-V": 0.7, "PBE0-D3(BJ)": -0.3, "r²SCAN-D4": 1.5}, {"member": "phenolate, as C₆H₅O⁻", "note": "[Fe(H₂O)₆]³⁺ + C₆H₅O⁻ ⇌ [Fe(C₆H₅O)(H₂O)₅]²⁺ + H₂O.", "ωB97M-V": 5.3, "PBE0-D3(BJ)": 6.1, "r²SCAN-D4": 6.6}, {"member": "picolinate, as C₆H₄NO₂⁻", "note": "[Fe(H₂O)₆]³⁺ + C₆H₄NO₂⁻ ⇌ [Fe(C₆H₄NO₂)(H₂O)₄]²⁺ + 2 H₂O.", "ωB97M-V": 9.2, "PBE0-D3(BJ)": 11.2, "r²SCAN-D4": 9.8}, {"member": "pyrazole, as C₃H₃N₂⁻", "note": "[Fe(H₂O)₆]³⁺ + C₃H₃N₂⁻ ⇌ [Fe(C₃H₄N₂)(OH)(H₂O)₄]²⁺ + H₂O.", "ωB97M-V": 13.8, "PBE0-D3(BJ)": 13.2, "r²SCAN-D4": 12.6}, {"member": "silicate, as H₃SiO₄⁻", "note": "[Fe(H₂O)₆]³⁺ + H₃SiO₄⁻ ⇌ [Fe(H₃SiO₄)(H₂O)₅]²⁺ + H₂O.", "ωB97M-V": 9.0, "PBE0-D3(BJ)": 8.4, "r²SCAN-D4": 8.3}, {"member": "succinimidate, as C₄H₄NO₂⁻", "note": "[Fe(H₂O)₆]³⁺ + C₄H₄NO₂⁻ ⇌ [Fe(C₄H₅NO₂)(OH)(H₂O)₄]²⁺ + H₂O. Its record lists a doubt.", "ωB97M-V": 6.2, "PBE0-D3(BJ)": 6.4, "r²SCAN-D4": 7.0}, {"member": "sulfamate, as H₂NSO₃⁻", "note": "[Fe(H₂O)₆]³⁺ + H₂NSO₃⁻ ⇌ [Fe(H₂NSO₃)(H₂O)₅]²⁺ + H₂O.", "ωB97M-V": -0.9, "PBE0-D3(BJ)": 0.1, "r²SCAN-D4": -0.1}, {"member": "sulfide, as HS⁻", "note": "[Fe(H₂O)₆]³⁺ + HS⁻ ⇌ [Fe(HS)(H₂O)₅]²⁺ + H₂O.", "ωB97M-V": 6.3, "PBE0-D3(BJ)": 6.5, "r²SCAN-D4": 7.2}, {"member": "tetrazolate, as CHN₄⁻", "note": "[Fe(H₂O)₆]³⁺ + CHN₄⁻ ⇌ [Fe(CH₂N₄)(OH)(H₂O)₄]²⁺ + H₂O.", "ωB97M-V": 3.2, "PBE0-D3(BJ)": 2.3, "r²SCAN-D4": 2.9}, {"member": "thiocyanate, as NCS⁻", "note": "[Fe(H₂O)₆]³⁺ + NCS⁻ ⇌ [Fe(NCS)(H₂O)₅]²⁺ + H₂O.", "ωB97M-V": 0.6, "PBE0-D3(BJ)": 2.8, "r²SCAN-D4": 4.4}, {"member": "trifluoroacetate, as C₂F₃O₂⁻", "note": "[Fe(H₂O)₆]³⁺ + C₂F₃O₂⁻ ⇌ [Fe(C₂F₃O₂)(H₂O)₅]²⁺ + H₂O.", "ωB97M-V": -0.1, "PBE0-D3(BJ)": 1.5, "r²SCAN-D4": 0.9}, {"member": "β-alaninate, as C₃H₆NO₂⁻", "note": "[Fe(H₂O)₆]³⁺ + C₃H₆NO₂⁻ ⇌ [Fe(C₃H₇NO₂)(OH)(H₂O)₄]²⁺ + H₂O.", "ωB97M-V": 11.0, "PBE0-D3(BJ)": 11.5, "r²SCAN-D4": 12.0}], "agreement": {"margin": 0.5, "all methods": {"on_each_member's_sign": {"agree": 39, "disagree": 1, "too_close_to_tell": 5}, "on_each_pair's_order": {"agree": 860, "disagree": 28, "too_close_to_tell": 102}}, "PBE0-D3(BJ) against ωB97M-V": {"on_each_member's_sign": {"agree": 39, "disagree": 0, "too_close_to_tell": 6}, "on_each_pair's_order": {"agree": 872, "disagree": 13, "too_close_to_tell": 105}, "mean_difference": 0.52, "mean_absolute_difference_as_percent_of_the_mean_size": 11.1, "mean_absolute_difference_in_changes_between_members_as_percent_of_their_mean_size": 17.4}, "r²SCAN-D4 against ωB97M-V": {"on_each_member's_sign": {"agree": 40, "disagree": 0, "too_close_to_tell": 5}, "on_each_pair's_order": {"agree": 873, "disagree": 18, "too_close_to_tell": 99}, "mean_difference": 0.738, "mean_absolute_difference_as_percent_of_the_mean_size": 12.9, "mean_absolute_difference_in_changes_between_members_as_percent_of_their_mean_size": 18.2}}}, {"quantity": "log₁₀ K of binding, with no outer waters", "methods_and_checks": ["Single points in def2-TZVPD and SMD water, with any CCSD(T) in a local approximation (DLPNO) and near its basis limit, on B3LYP-D4's structures and vibrations of the lowest forms that a learned potential proposed, at 25 °C. Each species' form was chosen by ωB97M-V, allowing for outer waters, and so needn't be its lowest without them, or in another method. Against 553 binding constants that were measured, or follow from measured constants, ωB97M-V's values with no outer waters were 9.3 powers of ten off on average (185% of their mean size), with a mean error of +9.3. The other methods' average misses were: PBE0-D3(BJ) 10.0, r²SCAN-D4 10.1, LC-ωPBE-D3(BJ) 10.4, CCSD(T) 9.1 (on 188). Between like-charged cases that differ only in the ion or the ligand, the 2741 changes were off by 121% of their measured mean size, and 93% of the 1754 of a power of ten or more had the right sign. Within one oxidation state, the 2708 changes were off by 120% of their measured mean size, and 93% of the 1736 of a power of ten or more had the right sign. The check of ωB97M-V, whose marks were 2 powers of ten, 50% and 85%, was missed."], "members": [{"member": "1,2,3-triazole, as C₂H₂N₃⁻", "note": "[Fe(H₂O)₆]³⁺ + C₂H₂N₃⁻ ⇌ [Fe(C₂H₃N₃)(OH)(H₂O)₄]²⁺ + H₂O.", "ωB97M-V": 21.6, "PBE0-D3(BJ)": 23.1, "r²SCAN-D4": 23.6, "LC-ωPBE-D3(BJ)": 24.3}, {"member": "1,2,4-triazole, as C₂H₂N₃⁻", "note": "[Fe(H₂O)₆]³⁺ + C₂H₂N₃⁻ ⇌ [Fe(C₂H₃N₃)(OH)(H₂O)₄]²⁺ + H₂O.", "ωB97M-V": 23.1, "PBE0-D3(BJ)": 24.4, "r²SCAN-D4": 24.6, "LC-ωPBE-D3(BJ)": 25.9}, {"member": "3-amino-1,2,4-triazole, as C₂H₃N₄⁻", "note": "[Fe(H₂O)₆]³⁺ + C₂H₃N₄⁻ ⇌ [Fe(C₂H₄N₄)(OH)(H₂O)₄]²⁺ + H₂O.", "ωB97M-V": 27.1, "PBE0-D3(BJ)": 29.6, "r²SCAN-D4": 30.5, "LC-ωPBE-D3(BJ)": 30.3}, {"member": "5-aminotetrazolate, as CH₂N₅⁻", "note": "[Fe(H₂O)₆]³⁺ + CH₂N₅⁻ ⇌ [Fe(CH₃N₅)(OH)(H₂O)₄]²⁺ + H₂O.", "ωB97M-V": 17.6, "PBE0-D3(BJ)": 19.7, "r²SCAN-D4": 20.4, "LC-ωPBE-D3(BJ)": 20.2}, {"member": "8-hydroxyquinolinate, as C₉H₆NO⁻", "note": "[Fe(H₂O)₆]³⁺ + C₉H₆NO⁻ ⇌ [Fe(C₉H₆NO)(H₂O)₄]²⁺ + 2 H₂O. For [Fe(C₉H₆NO)(H₂O)₄]²⁺: Its C₉H₆NO has a spin population of 0.9 in ωB97M-V, and so is largely a radical. The centre's oxidation state is only formal. Its record lists a doubt.", "ωB97M-V": 30.0, "PBE0-D3(BJ)": 32.5, "r²SCAN-D4": 33.3, "LC-ωPBE-D3(BJ)": 34.0}, {"member": "L-alaninate, as C₃H₆NO₂⁻", "note": "[Fe(H₂O)₆]³⁺ + C₃H₆NO₂⁻ ⇌ [Fe(C₃H₇NO₂)(OH)(H₂O)₄]²⁺ + H₂O.", "ωB97M-V": 23.6, "PBE0-D3(BJ)": 25.2, "r²SCAN-D4": 26.6, "LC-ωPBE-D3(BJ)": 25.1}, {"member": "L-histidinate, as C₆H₈N₃O₂⁻", "note": "[Fe(H₂O)₆]³⁺ + C₆H₈N₃O₂⁻ ⇌ [Fe(C₆H₉N₃O₂)(OH)(H₂O)₃]²⁺ + 2 H₂O.", "ωB97M-V": 30.8, "PBE0-D3(BJ)": 31.9, "r²SCAN-D4": 33.0, "LC-ωPBE-D3(BJ)": 33.4}, {"member": "L-lactate, as C₃H₅O₃⁻", "note": "[Fe(H₂O)₆]³⁺ + C₃H₅O₃⁻ ⇌ [Fe(C₃H₅O₃)(H₂O)₄]²⁺ + 2 H₂O.", "ωB97M-V": 15.0, "PBE0-D3(BJ)": 15.6, "r²SCAN-D4": 17.0, "LC-ωPBE-D3(BJ)": 16.1}, {"member": "L-methioninate, as C₅H₁₀NO₂S⁻", "note": "[Fe(H₂O)₆]³⁺ + C₅H₁₀NO₂S⁻ ⇌ [Fe(C₅H₁₁NO₂S)(OH)(H₂O)₄]²⁺ + H₂O.", "ωB97M-V": 22.6, "PBE0-D3(BJ)": 25.1, "r²SCAN-D4": 26.0, "LC-ωPBE-D3(BJ)": 24.7}, {"member": "L-prolinate, as C₅H₈NO₂⁻", "note": "[Fe(H₂O)₆]³⁺ + C₅H₈NO₂⁻ ⇌ [Fe(C₅H₉NO₂)(OH)(H₂O)₄]²⁺ + H₂O.", "ωB97M-V": 25.6, "PBE0-D3(BJ)": 26.9, "r²SCAN-D4": 28.5, "LC-ωPBE-D3(BJ)": 27.0}, {"member": "L-serinate, as C₃H₆NO₃⁻", "note": "[Fe(H₂O)₆]³⁺ + C₃H₆NO₃⁻ ⇌ [Fe(C₃H₆NO₃)(H₂O)₄]²⁺ + 2 H₂O.", "ωB97M-V": 25.0, "PBE0-D3(BJ)": 26.6, "r²SCAN-D4": 28.5, "LC-ωPBE-D3(BJ)": 27.0}, {"member": "acetate, as C₂H₃O₂⁻", "note": "[Fe(H₂O)₆]³⁺ + C₂H₃O₂⁻ ⇌ [Fe(C₂H₃O₂)(H₂O)₅]²⁺ + H₂O.", "ωB97M-V": 15.6, "PBE0-D3(BJ)": 16.6, "r²SCAN-D4": 17.9, "LC-ωPBE-D3(BJ)": 15.8}, {"member": "acetohydroxamate, as C₂H₄NO₂⁻", "note": "[Fe(H₂O)₆]³⁺ + C₂H₄NO₂⁻ ⇌ [Fe(C₂H₄NO₂)(H₂O)₄]²⁺ + 2 H₂O.", "ωB97M-V": 30.1, "PBE0-D3(BJ)": 31.2, "r²SCAN-D4": 32.9, "LC-ωPBE-D3(BJ)": 31.7}, {"member": "acetylacetonate, as C₅H₇O₂⁻", "note": "[Fe(H₂O)₆]³⁺ + C₅H₇O₂⁻ ⇌ [Fe(C₅H₇O₂)(H₂O)₄]²⁺ + 2 H₂O.", "ωB97M-V": 26.8, "PBE0-D3(BJ)": 27.7, "r²SCAN-D4": 28.8, "LC-ωPBE-D3(BJ)": 27.8}, {"member": "benzimidazole, as C₇H₅N₂⁻", "note": "[Fe(H₂O)₆]³⁺ + C₇H₅N₂⁻ ⇌ [Fe(C₇H₆N₂)(OH)(H₂O)₄]²⁺ + H₂O.", "ωB97M-V": 26.6, "PBE0-D3(BJ)": 27.7, "r²SCAN-D4": 28.0, "LC-ωPBE-D3(BJ)": 29.8}, {"member": "benzoate, as C₇H₅O₂⁻", "note": "[Fe(H₂O)₆]³⁺ + C₇H₅O₂⁻ ⇌ [Fe(C₇H₅O₂)(H₂O)₅]²⁺ + H₂O.", "ωB97M-V": 14.4, "PBE0-D3(BJ)": 15.6, "r²SCAN-D4": 16.8, "LC-ωPBE-D3(BJ)": 14.7}, {"member": "benzotriazole, as C₆H₄N₃⁻", "note": "[Fe(H₂O)₆]³⁺ + C₆H₄N₃⁻ ⇌ [Fe(C₆H₅N₃)(OH)(H₂O)₄]²⁺ + H₂O. Its record lists a doubt.", "ωB97M-V": 19.5, "PBE0-D3(BJ)": 20.9, "r²SCAN-D4": 21.5, "LC-ωPBE-D3(BJ)": 22.4}, {"member": "bicinate, as C₆H₁₂NO₄⁻", "note": "[Fe(H₂O)₆]³⁺ + C₆H₁₂NO₄⁻ ⇌ [Fe(C₆H₁₂NO₄)(H₂O)₂]²⁺ + 4 H₂O.", "ωB97M-V": 26.7, "PBE0-D3(BJ)": 27.3, "r²SCAN-D4": 27.1, "LC-ωPBE-D3(BJ)": 29.8}, {"member": "bromide, as Br⁻", "note": "[Fe(H₂O)₆]³⁺ + Br⁻ ⇌ [FeBr(H₂O)₅]²⁺ + H₂O.", "ωB97M-V": 10.9, "PBE0-D3(BJ)": 12.7, "r²SCAN-D4": 13.8, "LC-ωPBE-D3(BJ)": 12.0}, {"member": "chloride, as Cl⁻", "note": "[Fe(H₂O)₆]³⁺ + Cl⁻ ⇌ [FeCl(H₂O)₅]²⁺ + H₂O.", "ωB97M-V": 14.5, "PBE0-D3(BJ)": 15.8, "r²SCAN-D4": 16.9, "LC-ωPBE-D3(BJ)": 15.4}, {"member": "cyanide, as CN⁻", "note": "[Fe(H₂O)₆]³⁺ + CN⁻ ⇌ [Fe(CN)(H₂O)₅]²⁺ + H₂O. Its record lists a doubt.", "ωB97M-V": 12.5, "PBE0-D3(BJ)": 14.3, "r²SCAN-D4": 13.6, "LC-ωPBE-D3(BJ)": 14.3}, {"member": "fluoride, as F⁻", "note": "[Fe(H₂O)₆]³⁺ + F⁻ ⇌ [FeF(H₂O)₅]²⁺ + H₂O.", "ωB97M-V": 25.4, "PBE0-D3(BJ)": 25.4, "r²SCAN-D4": 27.1, "LC-ωPBE-D3(BJ)": 24.8}, {"member": "formate, as CHO₂⁻", "note": "[Fe(H₂O)₆]³⁺ + CHO₂⁻ ⇌ [Fe(CH₂O₂)(OH)(H₂O)₄]²⁺ + H₂O.", "ωB97M-V": 12.3, "PBE0-D3(BJ)": 12.8, "r²SCAN-D4": 14.2, "LC-ωPBE-D3(BJ)": 12.6}, {"member": "glycinate, as C₂H₄NO₂⁻", "note": "[Fe(H₂O)₆]³⁺ + C₂H₄NO₂⁻ ⇌ [Fe(C₂H₅NO₂)(OH)(H₂O)₄]²⁺ + H₂O.", "ωB97M-V": 24.3, "PBE0-D3(BJ)": 25.6, "r²SCAN-D4": 27.4, "LC-ωPBE-D3(BJ)": 25.6}, {"member": "glycolate, as C₂H₃O₃⁻", "note": "[Fe(H₂O)₆]³⁺ + C₂H₃O₃⁻ ⇌ [Fe(C₂H₃O₃)(H₂O)₄]²⁺ + 2 H₂O.", "ωB97M-V": 14.1, "PBE0-D3(BJ)": 14.7, "r²SCAN-D4": 16.3, "LC-ωPBE-D3(BJ)": 15.1}, {"member": "hexafluoroacetylacetonate, as C₅HF₆O₂⁻", "note": "[Fe(H₂O)₆]³⁺ + C₅HF₆O₂⁻ ⇌ [Fe(C₅HF₆O₂)(H₂O)₄]²⁺ + 2 H₂O.", "ωB97M-V": 12.2, "PBE0-D3(BJ)": 13.0, "r²SCAN-D4": 13.5, "LC-ωPBE-D3(BJ)": 12.9}, {"member": "hypophosphite, as H₂PO₂⁻", "note": "[Fe(H₂O)₆]³⁺ + H₂PO₂⁻ ⇌ [Fe(H₂PO₂)(H₂O)₅]²⁺ + H₂O.", "ωB97M-V": 13.8, "PBE0-D3(BJ)": 14.6, "r²SCAN-D4": 15.1, "LC-ωPBE-D3(BJ)": 14.3}, {"member": "imidazole, as C₃H₃N₂⁻", "note": "[Fe(H₂O)₆]³⁺ + C₃H₃N₂⁻ ⇌ [Fe(C₃H₄N₂)(OH)(H₂O)₄]²⁺ + H₂O. Its record lists a doubt.", "ωB97M-V": 30.0, "PBE0-D3(BJ)": 31.2, "r²SCAN-D4": 31.7, "LC-ωPBE-D3(BJ)": 33.0}, {"member": "iodide, as I⁻", "note": "[Fe(H₂O)₆]³⁺ + I⁻ ⇌ [FeI(H₂O)₅]²⁺ + H₂O.", "ωB97M-V": 6.7, "PBE0-D3(BJ)": 9.2, "r²SCAN-D4": 10.6, "LC-ωPBE-D3(BJ)": 8.0}, {"member": "maltolate, as C₆H₅O₃⁻", "note": "[Fe(H₂O)₆]³⁺ + C₆H₅O₃⁻ ⇌ [Fe(C₆H₅O₃)(H₂O)₄]²⁺ + 2 H₂O.", "ωB97M-V": 29.4, "PBE0-D3(BJ)": 30.5, "r²SCAN-D4": 31.7, "LC-ωPBE-D3(BJ)": 30.6}, {"member": "methanesulfonate, as CH₃O₃S⁻", "note": "[Fe(H₂O)₆]³⁺ + CH₃O₃S⁻ ⇌ [Fe(CH₃O₃S)(H₂O)₅]²⁺ + H₂O.", "ωB97M-V": 6.2, "PBE0-D3(BJ)": 7.1, "r²SCAN-D4": 7.7, "LC-ωPBE-D3(BJ)": 6.5}, {"member": "methanethiolate, as CH₃S⁻", "note": "[Fe(H₂O)₆]³⁺ + CH₃S⁻ ⇌ [Fe(CH₃S)(H₂O)₅]²⁺ + H₂O. For [Fe(CH₃S)(H₂O)₅]²⁺: Its CH₃S has a spin population of 0.7 in ωB97M-V, and so is largely a radical. The centre's oxidation state is only formal. Its record lists a doubt.", "ωB97M-V": 28.6, "PBE0-D3(BJ)": 31.3, "r²SCAN-D4": 32.1, "LC-ωPBE-D3(BJ)": 33.4}, {"member": "nitrate, as NO₃⁻", "note": "[Fe(H₂O)₆]³⁺ + NO₃⁻ ⇌ [Fe(NO₃)(H₂O)₅]²⁺ + H₂O.", "ωB97M-V": 4.6, "PBE0-D3(BJ)": 4.3, "r²SCAN-D4": 7.4, "LC-ωPBE-D3(BJ)": 3.7}, {"member": "nitrite, as NO₂⁻", "note": "[Fe(H₂O)₆]³⁺ + NO₂⁻ ⇌ [Fe(NO₂)(H₂O)₅]²⁺ + H₂O.", "ωB97M-V": 8.5, "PBE0-D3(BJ)": 8.1, "r²SCAN-D4": 11.0, "LC-ωPBE-D3(BJ)": 7.7}, {"member": "phenolate, as C₆H₅O⁻", "note": "[Fe(H₂O)₆]³⁺ + C₆H₅O⁻ ⇌ [Fe(C₆H₅O)(H₂O)₅]²⁺ + H₂O.", "ωB97M-V": 22.5, "PBE0-D3(BJ)": 25.1, "r²SCAN-D4": 26.8, "LC-ωPBE-D3(BJ)": 24.5}, {"member": "picolinate, as C₆H₄NO₂⁻", "note": "[Fe(H₂O)₆]³⁺ + C₆H₄NO₂⁻ ⇌ [Fe(C₆H₄NO₂)(H₂O)₄]²⁺ + 2 H₂O.", "ωB97M-V": 19.7, "PBE0-D3(BJ)": 21.2, "r²SCAN-D4": 21.3, "LC-ωPBE-D3(BJ)": 21.6}, {"member": "pyrazole, as C₃H₃N₂⁻", "note": "[Fe(H₂O)₆]³⁺ + C₃H₃N₂⁻ ⇌ [Fe(C₃H₄N₂)(OH)(H₂O)₄]²⁺ + H₂O.", "ωB97M-V": 29.4, "PBE0-D3(BJ)": 31.0, "r²SCAN-D4": 31.5, "LC-ωPBE-D3(BJ)": 32.3}, {"member": "silicate, as H₃SiO₄⁻", "note": "[Fe(H₂O)₆]³⁺ + H₃SiO₄⁻ ⇌ [Fe(H₃SiO₄)(H₂O)₅]²⁺ + H₂O.", "ωB97M-V": 23.1, "PBE0-D3(BJ)": 24.2, "r²SCAN-D4": 24.9, "LC-ωPBE-D3(BJ)": 23.9}, {"member": "succinimidate, as C₄H₄NO₂⁻", "note": "[Fe(H₂O)₆]³⁺ + C₄H₄NO₂⁻ ⇌ [Fe(C₄H₅NO₂)(OH)(H₂O)₄]²⁺ + H₂O. Its record lists a doubt.", "ωB97M-V": 19.1, "PBE0-D3(BJ)": 19.8, "r²SCAN-D4": 20.7, "LC-ωPBE-D3(BJ)": 20.7}, {"member": "sulfamate, as H₂NSO₃⁻", "note": "[Fe(H₂O)₆]³⁺ + H₂NSO₃⁻ ⇌ [Fe(H₂NSO₃)(H₂O)₅]²⁺ + H₂O.", "ωB97M-V": 5.2, "PBE0-D3(BJ)": 6.5, "r²SCAN-D4": 7.1, "LC-ωPBE-D3(BJ)": 5.6}, {"member": "sulfide, as HS⁻", "note": "[Fe(H₂O)₆]³⁺ + HS⁻ ⇌ [Fe(HS)(H₂O)₅]²⁺ + H₂O.", "ωB97M-V": 21.1, "PBE0-D3(BJ)": 23.6, "r²SCAN-D4": 24.5, "LC-ωPBE-D3(BJ)": 23.8}, {"member": "tetrazolate, as CHN₄⁻", "note": "[Fe(H₂O)₆]³⁺ + CHN₄⁻ ⇌ [Fe(CH₂N₄)(OH)(H₂O)₄]²⁺ + H₂O.", "ωB97M-V": 13.3, "PBE0-D3(BJ)": 14.5, "r²SCAN-D4": 14.9, "LC-ωPBE-D3(BJ)": 15.7}, {"member": "thiocyanate, as NCS⁻", "note": "[Fe(H₂O)₆]³⁺ + NCS⁻ ⇌ [Fe(NCS)(H₂O)₅]²⁺ + H₂O.", "ωB97M-V": 10.8, "PBE0-D3(BJ)": 14.4, "r²SCAN-D4": 17.0, "LC-ωPBE-D3(BJ)": 11.4}, {"member": "trifluoroacetate, as C₂F₃O₂⁻", "note": "[Fe(H₂O)₆]³⁺ + C₂F₃O₂⁻ ⇌ [Fe(C₂F₃O₂)(H₂O)₅]²⁺ + H₂O.", "ωB97M-V": 7.2, "PBE0-D3(BJ)": 7.8, "r²SCAN-D4": 8.5, "LC-ωPBE-D3(BJ)": 7.2}, {"member": "β-alaninate, as C₃H₆NO₂⁻", "note": "[Fe(H₂O)₆]³⁺ + C₃H₆NO₂⁻ ⇌ [Fe(C₃H₇NO₂)(OH)(H₂O)₄]²⁺ + H₂O.", "ωB97M-V": 24.9, "PBE0-D3(BJ)": 26.6, "r²SCAN-D4": 27.9, "LC-ωPBE-D3(BJ)": 26.5}], "agreement": {"margin": 0.5, "all methods": {"on_each_member's_sign": {"agree": 45, "disagree": 0}, "on_each_pair's_order": {"agree": 879, "disagree": 28, "too_close_to_tell": 83}}, "PBE0-D3(BJ) against ωB97M-V": {"on_each_member's_sign": {"agree": 45, "disagree": 0}, "on_each_pair's_order": {"agree": 918, "disagree": 7, "too_close_to_tell": 65}, "mean_difference": 1.35, "mean_absolute_difference_as_percent_of_the_mean_size": 7.1, "mean_absolute_difference_in_changes_between_members_as_percent_of_their_mean_size": 9.9}, "r²SCAN-D4 against ωB97M-V": {"on_each_member's_sign": {"agree": 45, "disagree": 0}, "on_each_pair's_order": {"agree": 909, "disagree": 12, "too_close_to_tell": 69}, "mean_difference": 2.4, "mean_absolute_difference_as_percent_of_the_mean_size": 12.4, "mean_absolute_difference_in_changes_between_members_as_percent_of_their_mean_size": 12.1}, "LC-ωPBE-D3(BJ) against ωB97M-V": {"on_each_member's_sign": {"agree": 45, "disagree": 0}, "on_each_pair's_order": {"agree": 917, "disagree": 10, "too_close_to_tell": 63}, "mean_difference": 1.58, "mean_absolute_difference_as_percent_of_the_mean_size": 8.7, "mean_absolute_difference_in_changes_between_members_as_percent_of_their_mean_size": 15.8}}}, {"quantity": "the product's shortest bond from the centre to that ligand, in Å", "methods_and_checks": ["B3LYP-D4 in C-PCM water, with no outer waters. Each species' form was chosen by ωB97M-V, allowing for outer waters, and so needn't be its lowest without them, or in another method."], "members": [{"member": "1,2,3-triazole, as C₂H₂N₃⁻", "note": "In [Fe(C₂H₃N₃)(OH)(H₂O)₄]²⁺.", "B3LYP-D4": 2.121}, {"member": "1,2,4-triazole, as C₂H₂N₃⁻", "note": "In [Fe(C₂H₃N₃)(OH)(H₂O)₄]²⁺.", "B3LYP-D4": 2.098}, {"member": "3-amino-1,2,4-triazole, as C₂H₃N₄⁻", "note": "In [Fe(C₂H₄N₄)(OH)(H₂O)₄]²⁺.", "B3LYP-D4": 2.056}, {"member": "5-aminotetrazolate, as CH₂N₅⁻", "note": "In [Fe(CH₃N₅)(OH)(H₂O)₄]²⁺.", "B3LYP-D4": 2.098}, {"member": "8-hydroxyquinolinate, as C₉H₆NO⁻", "note": "In [Fe(C₉H₆NO)(H₂O)₄]²⁺. For [Fe(C₉H₆NO)(H₂O)₄]²⁺: Its C₉H₆NO has a spin population of 0.9 in ωB97M-V, and so is largely a radical. The centre's oxidation state is only formal.", "B3LYP-D4": 1.972}, {"member": "L-alaninate, as C₃H₆NO₂⁻", "note": "In [Fe(C₃H₇NO₂)(OH)(H₂O)₄]²⁺.", "B3LYP-D4": 2.053}, {"member": "L-histidinate, as C₆H₈N₃O₂⁻", "note": "In [Fe(C₆H₉N₃O₂)(OH)(H₂O)₃]²⁺.", "B3LYP-D4": 2.041}, {"member": "L-lactate, as C₃H₅O₃⁻", "note": "In [Fe(C₃H₅O₃)(H₂O)₄]²⁺.", "B3LYP-D4": 1.844}, {"member": "L-methioninate, as C₅H₁₀NO₂S⁻", "note": "In [Fe(C₅H₁₁NO₂S)(OH)(H₂O)₄]²⁺.", "B3LYP-D4": 2.052}, {"member": "L-prolinate, as C₅H₈NO₂⁻", "note": "In [Fe(C₅H₉NO₂)(OH)(H₂O)₄]²⁺.", "B3LYP-D4": 1.99}, {"member": "L-serinate, as C₃H₆NO₃⁻", "note": "In [Fe(C₃H₆NO₃)(H₂O)₄]²⁺.", "B3LYP-D4": 1.84}, {"member": "acetate, as C₂H₃O₂⁻", "note": "In [Fe(C₂H₃O₂)(H₂O)₅]²⁺.", "B3LYP-D4": 1.904}, {"member": "acetohydroxamate, as C₂H₄NO₂⁻", "note": "In [Fe(C₂H₄NO₂)(H₂O)₄]²⁺.", "B3LYP-D4": 1.955}, {"member": "acetylacetonate, as C₅H₇O₂⁻", "note": "In [Fe(C₅H₇O₂)(H₂O)₄]²⁺.", "B3LYP-D4": 1.928}, {"member": "benzimidazole, as C₇H₅N₂⁻", "note": "In [Fe(C₇H₆N₂)(OH)(H₂O)₄]²⁺.", "B3LYP-D4": 2.07}, {"member": "benzoate, as C₇H₅O₂⁻", "note": "In [Fe(C₇H₅O₂)(H₂O)₅]²⁺.", "B3LYP-D4": 1.893}, {"member": "benzotriazole, as C₆H₄N₃⁻", "note": "In [Fe(C₆H₅N₃)(OH)(H₂O)₄]²⁺.", "B3LYP-D4": 2.112}, {"member": "bicinate, as C₆H₁₂NO₄⁻", "note": "In [Fe(C₆H₁₂NO₄)(H₂O)₂]²⁺.", "B3LYP-D4": 1.93}, {"member": "bromide, as Br⁻", "note": "In [FeBr(H₂O)₅]²⁺.", "B3LYP-D4": 2.383}, {"member": "chloride, as Cl⁻", "note": "In [FeCl(H₂O)₅]²⁺.", "B3LYP-D4": 2.225}, {"member": "cyanide, as CN⁻", "note": "In [Fe(CN)(H₂O)₅]²⁺.", "B3LYP-D4": 2.087}, {"member": "fluoride, as F⁻", "note": "In [FeF(H₂O)₅]²⁺.", "B3LYP-D4": 1.821}, {"member": "formate, as CHO₂⁻", "note": "In [Fe(CH₂O₂)(OH)(H₂O)₄]²⁺.", "B3LYP-D4": 2.071}, {"member": "glycinate, as C₂H₄NO₂⁻", "note": "In [Fe(C₂H₅NO₂)(OH)(H₂O)₄]²⁺.", "B3LYP-D4": 2.015}, {"member": "glycolate, as C₂H₃O₃⁻", "note": "In [Fe(C₂H₃O₃)(H₂O)₄]²⁺.", "B3LYP-D4": 1.849}, {"member": "hexafluoroacetylacetonate, as C₅HF₆O₂⁻", "note": "In [Fe(C₅HF₆O₂)(H₂O)₄]²⁺.", "B3LYP-D4": 1.977}, {"member": "hypophosphite, as H₂PO₂⁻", "note": "In [Fe(H₂PO₂)(H₂O)₅]²⁺.", "B3LYP-D4": 1.883}, {"member": "imidazole, as C₃H₃N₂⁻", "note": "In [Fe(C₃H₄N₂)(OH)(H₂O)₄]²⁺.", "B3LYP-D4": 2.065}, {"member": "iodide, as I⁻", "note": "In [FeI(H₂O)₅]²⁺.", "B3LYP-D4": 2.598}, {"member": "maltolate, as C₆H₅O₃⁻", "note": "In [Fe(C₆H₅O₃)(H₂O)₄]²⁺.", "B3LYP-D4": 1.932}, {"member": "methanesulfonate, as CH₃O₃S⁻", "note": "In [Fe(CH₃O₃S)(H₂O)₅]²⁺.", "B3LYP-D4": 1.923}, {"member": "methanethiolate, as CH₃S⁻", "note": "In [Fe(CH₃S)(H₂O)₅]²⁺. For [Fe(CH₃S)(H₂O)₅]²⁺: Its CH₃S has a spin population of 0.7 in ωB97M-V, and so is largely a radical. The centre's oxidation state is only formal.", "B3LYP-D4": 2.299}, {"member": "nitrate, as NO₃⁻", "note": "In [Fe(NO₃)(H₂O)₅]²⁺.", "B3LYP-D4": 2.184}, {"member": "nitrite, as NO₂⁻", "note": "In [Fe(NO₂)(H₂O)₅]²⁺.", "B3LYP-D4": 2.218}, {"member": "phenolate, as C₆H₅O⁻", "note": "In [Fe(C₆H₅O)(H₂O)₅]²⁺.", "B3LYP-D4": 1.876}, {"member": "picolinate, as C₆H₄NO₂⁻", "note": "In [Fe(C₆H₄NO₂)(H₂O)₄]²⁺.", "B3LYP-D4": 1.935}, {"member": "pyrazole, as C₃H₃N₂⁻", "note": "In [Fe(C₃H₄N₂)(OH)(H₂O)₄]²⁺.", "B3LYP-D4": 2.068}, {"member": "silicate, as H₃SiO₄⁻", "note": "In [Fe(H₃SiO₄)(H₂O)₅]²⁺.", "B3LYP-D4": 1.843}, {"member": "succinimidate, as C₄H₄NO₂⁻", "note": "In [Fe(C₄H₅NO₂)(OH)(H₂O)₄]²⁺.", "B3LYP-D4": 2.053}, {"member": "sulfamate, as H₂NSO₃⁻", "note": "In [Fe(H₂NSO₃)(H₂O)₅]²⁺.", "B3LYP-D4": 1.964}, {"member": "sulfide, as HS⁻", "note": "In [Fe(HS)(H₂O)₅]²⁺.", "B3LYP-D4": 2.297}, {"member": "tetrazolate, as CHN₄⁻", "note": "In [Fe(CH₂N₄)(OH)(H₂O)₄]²⁺.", "B3LYP-D4": 2.141}, {"member": "thiocyanate, as NCS⁻", "note": "In [Fe(NCS)(H₂O)₅]²⁺.", "B3LYP-D4": 1.898}, {"member": "trifluoroacetate, as C₂F₃O₂⁻", "note": "In [Fe(C₂F₃O₂)(H₂O)₅]²⁺.", "B3LYP-D4": 1.953}, {"member": "β-alaninate, as C₃H₆NO₂⁻", "note": "In [Fe(C₃H₇NO₂)(OH)(H₂O)₄]²⁺.", "B3LYP-D4": 2.042}]}]}